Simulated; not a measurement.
{"formula": "La2Pd4AgAs3", "space_group": "P-4m2", "property": "plasma frequency and Fermi velocity", "method": {"name": "r²SCAN", "program": "The DFT code and BoltzTraP2 26.3.1", "known_error": "In our tests on 28 metals, its plasma frequencies missed the measured ones by 13% in the median and were mostly too high, most of all in the magnets Fe and FeSn, at 1.7 and 2.6 times the measured."}, "notes": ["BoltzTraP2 interpolated the bands from 252 irreducible k-points. The sums over the Fermi surface are at 300 K, without spin–orbit coupling. The plasma frequency is Drude's, unscreened. All electrons are taken to have one mean free path λ, which isn't calculated. Correlations that make electrons heavier are left out."], "values": {"plasma_frequency_eV": 3.42, "rms_fermi_velocity_1e5_m_per_s": 4.85, "resistivity_times_mean_free_path_1e-16_ohm_m2": 21.5, "lowest_plasma_frequency_eV": 2.26, "highest_plasma_frequency_eV": 3.87, "resistivity_times_mean_free_path_along_best_axis_1e-16_ohm_m2": 17.2, "resistivity_times_mean_free_path_along_worst_axis_1e-16_ohm_m2": 42.9}, "structure": {"cell": {"a": 4.38, "c": 10.356}, "sites": [["La", "2g", 0, 0.5, 0.2406], ["Pd", "1a", 0, 0, 0], ["Pd", "1b", 0.5, 0.5, 0], ["Pd", "2g", 0, 0.5, 0.6351], ["Ag", "1c", 0.5, 0.5, 0.5], ["As", "1d", 0, 0, 0.5], ["As", "2g", 0, 0.5, 0.8693]], "relaxed_in": "r²SCAN", "starting_structure": "a calculated one from the Alexandria database"}, "ground_state": {"method": "r²SCAN", "program": "dft", "energy_above_hull_meV_per_atom": 73, "magnetic_order": "none"}, "notes_on_the_results": {"notes": ["The plasma frequency is 3.87 eV in the ab plane and 2.26 along c, with a root mean square of 3.42. On their own k-mesh, these sums have 0.38 states per eV and atom at the Fermi level.", "The resistivity times λ is 17.2 × 10⁻¹⁶ Ω m² in the ab plane and 42.9 along c, with a harmonic mean of 21.5."]}, "run_times": {"this_property": ["r²SCAN single point with band energies (10 atoms, 256 k-points, bands at 50 k-points): 27 s on 4 vCPUs (Intel Xeon).", "r²SCAN single point with band energies, 4 runs (10 atoms, 256 k-points): from 13 s (bands at 115 k-points) to 37 s (bands at 320 k-points) on 16 vCPUs (AMD EPYC), summing to 1.8 min.", "BoltzTraP2, band interpolation and Boltzmann transport, 3 runs (10 atoms, 6 bands): from 4 s (50 irreducible k-points) to 5 s (252 irreducible k-points) on 4 vCPUs (Intel Xeon), summing to 13 s.", "Together these used 31 vCPU-minutes."]}}